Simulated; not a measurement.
{"formula": "CoPd2Pt5", "space_group": "Fmmm", "property": "magnetic ground state among collinear orders", "method": {"name": "r²SCAN", "program": "dft", "known_error": "On metals of V to Ni other than oxides and halides in our tests, it told rightly whether a magnet has a net moment or is an antiferromagnet in 82 of 96, made strong magnets' net moments 14% too large on average, and gave moments to 13 of 22 that have no magnetic order. Its competing phases and elements may have used any of our builds. Put on one zero, their energies agreed within 0.13 meV per atom in nine of ten, but about one magnetic run in fifty ended in another state."}, "notes": ["The moments are spins alone, and a site's is that within a sphere whose radius is about 0.4 of its atom's shortest bond.", "A label such as Pt1 counts that element's sites, in the structure's order.", "The values with spin–orbit coupling rest on a further run, with no atom moved and the spins started along c. All the others leave it out.", "Moments that are too large can reverse the polarisation's sign, as they do in iron.", "r²SCAN puts the magnetic metals Cr, Fe and Co too low in energy beside many of their compounds, so one that has been made can seem unstable, most of all where that element is among its competing phases.", "In our tests r²SCAN made most magnetic metals' net moments too large, a few by over half. A weak moment can be several times too large, and even a large one may not be real."], "caution": "Some of these results are doubtful; see the notes after them.", "structure": {"cell": {"a": 5.494, "b": 7.793, "c": 11.06}, "sites": [["Co", "4a", 0, 0, 0], ["Pd", "8i", 0, 0, 0.2491], ["Pt", "4b", 0, 0, 0.5], ["Pt", "16j", 0.25, 0.25, 0.1228]], "relaxed_in": "r²SCAN", "starting_structure": "a calculated one from the Alexandria database"}, "values": {"magnetic_order": "ferromagnetic", "kind_of_order_is_decided_in_this_method": true, "net_moment_μB_per_formula_unit": 4.27, "magnetisation_T": 0.42, "site_moments_μB": {"Co": 2.35, "Pd": 0.26, "Pt1": 0.33, "Pt2": 0.31}, "spin_polarisation_at_fermi_level_percent": -26, "with_spin_orbit": {"sizes_of_spin_moments_μB": {"Co": 2.32, "Pd": 0.22, "Pt": 0.29}, "net_spin_moment_μB_per_formula_unit": 4.06}, "without_it_on_the_same_k_points": {"sizes_of_spin_moments_μB": {"Co": 2.35, "Pd": 0.26, "Pt": 0.33}, "net_spin_moment_μB_per_formula_unit": 4.32}, "list_of_orders": [{"order": "parallel spins", "energy_meV_per_magnetic_atom": 0}, {"order": "spins opposed in none of the Co–Co pairs at 4.77 Å, half at 6.17 Å and half at 6.77 Å", "energy_meV_per_magnetic_atom": 29}, {"order": "spins opposed in none of the Co–Co pairs at 4.77 Å, all at 6.17 Å and all at 6.77 Å", "energy_meV_per_magnetic_atom": 44}, {"order": "spins opposed in half of the Co–Co pairs at 4.77 Å, half at 6.17 Å and all at 6.77 Å", "energy_meV_per_magnetic_atom": 49}, {"order": "spins opposed in all of the Co–Co pairs at 4.77 Å, none at 6.17 Å and all at 6.77 Å", "energy_meV_per_magnetic_atom": 100}]}, "ground_state": {"method": "r²SCAN", "program": "dft", "energy_above_hull_meV_per_atom": 17}, "notes_on_the_results": {"notes": ["By their coarse meshes of k-points, the list's energies can be several meV off.", "The polarisation is averaged over about 0.1 eV, and is negative since it favours the minority spin.", "The crystal lies 17 meV per atom above another structure of this formula, one built by analogy with a form of FePd₂Pt₅, in space group I4/mmm.", "This is the lowest state found from ten collinear starts. The list's distances and energies, per Co, are from rougher runs with fewer k-points, on the structure relaxed from parallel spins. With the two compared states relaxed and with the full k-points, the best other state of short period (spins opposed in none of the pairs at 4.77 Å, all at 6.17 Å and all at 6.77 Å) lies 42 meV per Co higher. An order that turns over less often, as with two layers up and two down, or unevenly, as with one spin in four, lies closer to parallel spins, at +29 meV per Co in the rougher runs, but isn't counted as the best other state. The list leaves out further states, from +52 up."]}}